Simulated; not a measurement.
{"material": "amorphous Hf₄₇Si₂₈Zr₂₅ oxide", "family": "optical oxide films and glasses", "design": {"base": "Hf", "second": "Zr", "second_percent": 25, "third": "Si", "third_percent": 28, "fourth": null, "fourth_percent": 0}, "nominal_atomic_percent": {"Hf": 15.67, "O": 66.67, "Si": 9.33, "Zr": 8.33}, "method": "One cell of this glass, which learned potentials quenched from the melt and DFT then relaxed. One cell's values scatter about the glass's. Springs kept the hot anions from pairing. So fast a quench leaves more disorder than a real glass has, and the composition may really crystallise or unmix. VASP then calculated the cells in r²SCAN+rVV10 at one k-point, without spin. A cell counts as relaxed if no force is over 0.15 eV/Å. A learned potential proposes how the ions follow a strain or a field, and directions in which it slides are pinned. That can leave one cell's modulus a fifth too high. The moduli are Voigt's averages, an upper bound. Neighbours are counted within 1.32 times the cation's usual distance to its three nearest anions, and their means are over the cations. The mean bond length averages each kind of bond's median. The formation energy is from the elements' crystals and molecules, whose runs had their own cutoff and k-meshes, with no correction. The electrons' responses are plain r²SCAN's. The spectrum is of independent electrons on a finer mesh, with the empty bands raised by HSE06's shift. Tauc's line is fitted where α is 30,000 to 200,000 per cm, and no gap is given where it ends well below the cells' lowest transitions. The index is at 633 nm, from ε∞ in a finite field, with that spectrum's dispersion.", "check_against_measurements": {"summary": "Against measurements on dense films and bulk glasses of oxides and oxynitrides, this method's mean error, and its root-mean-square error in a change, were: density 1% low and 5% (45 cases); Young's modulus 18% low and 21% (29 cases); index 1% high and 3% (34 cases); dielectric constant κ 3% low and 37% (76 cases); Tauc gap 13% low and 23% (31 cases, and 1 with no value). Over amorphous materials of all sorts, they were 1% high and 2% for 50 bond lengths, and 1% high and 13% for 53 coordination numbers. No formation energy or thermal conductivity was compared.", "properties": {"density": {"bar": "met", "least_change_taken_as_resolved": "12%"}, "Young's modulus": {"bar": "missed, with an error in a change of 21% (23% among films), against a bar of 11% and 64% for predicting no change", "least_change_taken_as_resolved": "26%"}, "refractive index": {"bar": "missed, with an error in a change of 4.1% among films, against a bar of 3.5% and 19% for predicting no change", "least_change_taken_as_resolved": "7%"}, "dielectric constant κ": {"bar": "missed, with an error in a change of 37% (45% among films), against a bar of 15% and 90% for predicting no change", "least_change_taken_as_resolved": "57%"}, "Tauc gap": {"bar": "missed, with an error in a change of 23%, against a bar of 9% and 39% for predicting no change", "least_change_taken_as_resolved": "26%"}, "mean bond length": {"bar": "missed, with an error in a change of 2.7% among films, against a bar of 2% and 22% for predicting no change", "least_change_taken_as_resolved": "4%"}, "mean coordination number": {"bar": "missed, with an error in a change of 13% (15% among films), against a bar of 10% and 69% for predicting no change", "least_change_taken_as_resolved": "17%"}}}, "atoms_in_the_cell": {"Hf": 15, "O": 66, "Si": 9, "Zr": 9}, "density_g_per_cm3": 6.371, "youngs_modulus_gpa": 108.915, "mean_coordination": 5.636, "mean_bond_length_angstrom": 2.026, "formation_energy_ev_per_atom": -3.467, "bulk_modulus_gpa": 89.569, "shear_modulus_gpa": 41.976, "failures": [], "structure_from_the_learned_potential": {"cubic_cell_side_angstrom": 10.789, "positions_angstrom": {"Hf": [[1.223, 0.4, 7.554], [5.529, 0.749, 3.167], [2.115, 6.075, 9.445], [10.673, 3.761, 8.261], [5.393, 1.365, 10.623], [10.391, 1.996, 0.877], [8.841, 0.949, 8.832], [5.481, 6.279, 10.749], [7.532, 3.779, 9.301], [2.371, 0.113, 2.045], [0.377, 5.577, 1.982], [9.914, 3.329, 4.446], [9.305, 10.692, 3.109], [2.6, 3.211, 0.093], [3.274, 10.114, 5.181]], "O": [[10.602, 1.919, 9.556], [2.757, 1.215, 6.189], [8.175, 9.664, 9.494], [9.637, 6.675, 0.712], [5.702, 7.296, 8.854], [8.878, 7.273, 8.917], [10.129, 10.539, 7.738], [5.285, 10.673, 9.166], [2.088, 9.307, 0.724], [9.898, 9.704, 4.624], [2.589, 8.096, 9.129], [7.137, 4.342, 2.484], [8.822, 0.661, 0.204], [1.566, 4.091, 9.38], [2.649, 4.071, 5.936], [0.186, 8.973, 9.869], [6.078, 3.574, 0.08], [9.656, 1.901, 2.886], [5.24, 9.18, 2.896], [1.727, 9.907, 3.695], [7.652, 10.691, 7.231], [1.509, 9.711, 6.322], [0.865, 2.393, 7.081], [4.74, 5.837, 1.853], [0.341, 7.588, 2.84], [10.05, 7.571, 6.397], [8.873, 9.218, 1.472], [6.609, 4.801, 5.324], [5.407, 10.607, 5.177], [5.988, 2.418, 6.641], [1.108, 6.364, 5.328], [4.296, 0.464, 1.297], [9.436, 4.842, 9.461], [3.979, 6.257, 7.109], [3.552, 0.698, 3.646], [2.261, 10.598, 9.136], [6.592, 1.752, 1.632], [5.353, 7.117, 4.962], [2.197, 5.489, 2.877], [8.215, 2.702, 5.184], [6.546, 9.999, 0.73], [8.848, 2.814, 8.005], [6.96, 1.732, 9.257], [7.391, 5.677, 10.426], [1.675, 1.592, 0.878], [0.974, 2.527, 4.547], [7.378, 10.507, 3.548], [0.117, 10.635, 1.752], [6.561, 7.369, 1.438], [10.13, 4.634, 6.293], [7.65, 7.374, 3.81], [3.862, 2.225, 9.811], [3.578, 3.467, 1.801], [0.562, 3.811, 1.051], [4.641, 8.289, 0.216], [2.888, 8.071, 4.896], [5.839, 2.445, 4.095], [6.532, 4.804, 8.028], [9.934, 4.892, 3.349], [1.296, 6.616, 0.316], [8.586, 3.195, 0.541], [3.759, 5.296, 10.222], [0.684, 5.895, 7.938], [4.288, 9.64, 7.052], [7.193, 8.101, 6.597], [4.378, 4.914, 4.024]], "Si": [[7.158, 3.256, 1.323], [5.688, 8.733, 1.406], [1.752, 9.287, 9.912], [3.649, 4.854, 2.574], [1.97, 2.651, 5.812], [8.104, 9.995, 0.273], [6.651, 3.126, 5.321], [0.007, 6.118, 6.485], [8.894, 6.237, 10.138]], "Zr": [[5.812, 0.542, 7.178], [8.808, 8.786, 7.656], [5.983, 6.317, 6.914], [0.019, 8.513, 1.093], [3.204, 6.057, 5.296], [4.497, 8.874, 8.849], [6.66, 8.783, 4.653], [0.74, 8.424, 4.732], [6.325, 5.91, 3.423]]}}, "structure_relaxed_by_dft": {"cubic_cell_side_angstrom": 10.781, "positions_angstrom": {"Hf": [[1.203, 0.414, 7.554], [5.524, 0.754, 3.179], [2.151, 6.045, 9.381], [10.665, 3.762, 8.243], [5.398, 1.363, 10.628], [10.401, 1.989, 0.86], [8.822, 0.947, 8.822], [5.487, 6.27, 10.737], [7.533, 3.774, 9.313], [2.384, 0.122, 2.042], [0.399, 5.577, 1.95], [9.91, 3.328, 4.423], [9.276, 10.701, 3.102], [2.608, 3.227, 0.085], [3.259, 10.116, 5.182]], "O": [[10.606, 1.897, 9.531], [2.766, 1.223, 6.201], [8.156, 9.644, 9.488], [9.651, 6.684, 0.703], [5.693, 7.295, 8.863], [8.863, 7.259, 8.899], [10.111, 10.521, 7.734], [5.272, 10.671, 9.167], [2.077, 9.299, 0.717], [9.899, 9.712, 4.604], [2.58, 8.077, 9.109], [7.168, 4.329, 2.512], [8.817, 0.659, 0.197], [1.584, 4.068, 9.337], [2.634, 4.078, 5.946], [0.169, 8.953, 9.86], [6.083, 3.566, 0.104], [9.637, 1.915, 2.865], [5.222, 9.181, 2.899], [1.753, 9.863, 3.664], [7.63, 10.683, 7.231], [1.482, 9.736, 6.297], [0.841, 2.387, 7.051], [4.769, 5.821, 1.864], [0.361, 7.573, 2.817], [10.035, 7.565, 6.378], [8.853, 9.22, 1.482], [6.601, 4.807, 5.34], [5.395, 10.596, 5.183], [5.983, 2.435, 6.654], [1.1, 6.356, 5.301], [4.296, 0.452, 1.305], [9.437, 4.836, 9.453], [3.95, 6.246, 7.134], [3.539, 0.717, 3.655], [2.254, 10.578, 9.124], [6.603, 1.739, 1.65], [5.332, 7.111, 4.973], [2.215, 5.492, 2.859], [8.213, 2.71, 5.184], [6.527, 10.011, 0.731], [8.84, 2.81, 8.01], [6.946, 1.729, 9.25], [7.399, 5.668, 10.442], [1.685, 1.591, 0.868], [0.984, 2.521, 4.524], [7.357, 10.496, 3.562], [0.112, 10.639, 1.753], [6.558, 7.383, 1.419], [10.106, 4.624, 6.27], [7.637, 7.378, 3.811], [3.865, 2.214, 9.808], [3.592, 3.452, 1.803], [0.574, 3.808, 1.021], [4.614, 8.286, 0.22], [2.879, 8.07, 4.932], [5.833, 2.45, 4.104], [6.522, 4.813, 8.056], [9.954, 4.893, 3.333], [1.316, 6.57, 0.267], [8.587, 3.185, 0.531], [3.766, 5.267, 10.23], [0.68, 5.882, 7.913], [4.269, 9.636, 7.052], [7.179, 8.089, 6.601], [4.382, 4.897, 4.036]], "Si": [[7.173, 3.245, 1.344], [5.664, 8.737, 1.403], [1.741, 9.262, 9.896], [3.667, 4.84, 2.58], [1.972, 2.648, 5.803], [8.087, 9.988, 0.274], [6.647, 3.133, 5.33], [10.778, 6.107, 6.458], [8.897, 6.234, 10.129]], "Zr": [[5.788, 0.556, 7.185], [8.805, 8.781, 7.646], [5.97, 6.313, 6.935], [0.015, 8.529, 1.104], [3.197, 6.053, 5.294], [4.482, 8.875, 8.851], [6.635, 8.778, 4.668], [0.741, 8.416, 4.718], [6.328, 5.897, 3.433]]}}, "run_times": ["melt and quench on the learned potential PET-MAD-S 1.6 (with VASP's single points, to correct its pressure), 6 runs (99 to 102 atoms): 4,574 to 4,900 s each on 4 vCPUs (Intel Xeon).", "r²SCAN+rVV10 relaxation in VASP, 6 runs (99 to 102 atoms): 276 to 525 s each on 16 vCPUs (AMD EPYC, Intel Xeon).", "r²SCAN response to a field in VASP, 4 runs (99 to 102 atoms): 1,013 to 2,277 s each on 16 vCPUs (AMD EPYC, Intel Xeon).", "r²SCAN+rVV10 force constants in VASP, 4 runs (99 to 102 atoms): 526 to 678 s each on 16 vCPUs (AMD EPYC, Intel Xeon).", "r²SCAN+rVV10 elastic constants in VASP, 6 runs (99 to 102 atoms): 675 to 1,260 s each on 16 vCPUs (AMD EPYC, Intel Xeon).", "HSE06 levels in VASP, 4 runs (99 to 102 atoms): 179 to 342 s each on 16 vCPUs (AMD EPYC, Intel Xeon).", "r²SCAN optical spectrum in VASP, 4 runs (99 to 102 atoms): 460 to 800 s each on 16 vCPUs (AMD EPYC, Intel Xeon)."]}